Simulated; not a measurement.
{"material": "amorphous Al₂Zn₂O₅ on monolayer MoS₂", "family": "amorphous insulators on monolayer channels", "design": {"channel": "MoS2", "host": "Zn", "guest": "Al", "share": 0.5, "nitrogen": 0}, "what": "one cell of amorphous Al₂Zn₂O₅", "formula": "Al30Zn30O75", "method": "Quenched from the melt with the learned potential PET-MAD, which also gave the vibrations, and relaxed with its cell in r²SCAN (our DFT code). The gap with vibrations is from one snapshot, so its difference from the gap at rest is noisy. A gap is at Γ. It passes over one filled level for every 20 anions, and up to as many empty ones that are spread over fewer than ten atoms. The optical permittivity is from r²SCAN in VASP.", "check_against_measurements": {"summary": "This method failed its check, against 20 barriers for holes by photoemission on MoS₂ and WS₂ of one or more layers. A change of insulator was 1.31 eV off (root mean square), where 0.5 was allowed and predicting no change gives 1.28. The values were 1.0 eV off, and the worst, one each of TiO₂ and ZnO, 2.5 eV. Three changes of channel on silica were 0.95 eV off, against 0.57. Six conduction edges by internal photoemission were from 0.4 eV too low to 1.4 eV too high. These figures are from before hydrogen was tethered to the anions in the melt. The channel's gap, which the barrier for electrons subtracts, is unchecked, as are the density, the permittivity and the bonds.", "properties": {}}, "caveats": ["By our own rule, a cell is partly crystallised if its cations' strongest Bragg peak is over half a perfect crystal's. Glassy ones have 0.15 to 0.4 of it, and some lie between.", "The hybrid's gaps of these glasses can miss those of real films by about 2 eV either way. Silica's is 9.9 eV against a measured 8.9 (Afanas'ev and Stesmans, 2000)."], "quench_ps": 14.4, "partly_crystallised": false, "density_g_cm3": 3.857, "optical_permittivity_zz": 2.993, "gap_ev": {"r2scan": 2.753, "hse06": 4.0, "dielectric_dependent_pbe0": 5.582, "dielectric_dependent_pbe0_with_vibrations": 5.345}, "cations": {"Al": {"anions_around": 4.1, "median_bond_angstrom": 1.767}, "Zn": {"anions_around": 4.033, "median_bond_angstrom": 1.99}}, "largest_force_left_ev_angstrom": 0.049, "structure_from_learned_potential": {"lattice_angstrom": [[11.971, 0.0, 0.0], [0.0, 11.971, 0.0], [0.0, 0.0, 11.971]], "sites_fractional": [["O", 0.52, 0.7912, 0.9562], ["O", 0.2979, 0.8558, 0.8968], ["Zn", 0.4932, 0.648, 0.0612], ["O", 0.484, 0.4621, 0.5567], ["O", 0.0838, 0.159, 0.6506], ["Zn", 0.6488, 0.8257, 0.8587], ["O", 0.5235, 0.6283, 0.3856], ["Al", 0.161, 0.8272, 0.9592], ["Al", 0.6202, 0.476, 0.1467], ["O", 0.1637, 0.9262, 0.6945], ["O", 0.1093, 0.5812, 0.2624], ["Al", 0.7895, 0.6612, 0.1427], ["Al", 0.8674, 0.1533, 0.8474], ["Zn", 0.9945, 0.2456, 0.0589], ["O", 0.6926, 0.6704, 0.832], ["O", 0.6403, 0.6287, 0.1553], ["Zn", 0.0531, 0.2629, 0.7768], ["Zn", 0.5178, 0.9464, 0.4371], ["O", 0.1542, 0.3461, 0.246], ["Al", 0.5812, 0.5353, 0.4788], ["O", 0.9196, 0.6223, 0.7892], ["O", 0.408, 0.2463, 0.6859], ["Zn", 0.2344, 0.9817, 0.1236], ["O", 0.286, 0.4895, 0.6498], ["Al", 0.7954, 0.5168, 0.5322], ["O", 0.408, 0.566, 0.1901], ["O", 0.4239, 0.7117, 0.7354], ["O", 0.1368, 0.7012, 0.6239], ["O", 0.6629, 0.2531, 0.6507], ["Al", 0.3887, 0.8663, 0.2744], ["O", 0.0277, 0.1647, 0.1896], ["O", 0.5336, 0.8651, 0.2975], ["O", 0.1424, 0.9213, 0.4658], ["Al", 0.8496, 0.4623, 0.0023], ["O", 0.5931, 0.4036, 0.2679], ["O", 0.279, 0.0907, 0.5613], ["Al", 0.2443, 0.0237, 0.4312], ["Zn", 0.4719, 0.2883, 0.3208], ["Al", 0.6935, 0.3332, 0.3489], ["Zn", 0.0647, 0.6934, 0.763], ["O", 0.9697, 0.249, 0.4718], ["Zn", 0.1091, 0.4632, 0.1424], ["O", 0.9673, 0.4078, 0.0789], ["Zn", 0.6276, 0.0811, 0.9192], ["Al", 0.3239, 0.2432, 0.8074], ["O", 0.2514, 0.1387, 0.1325], ["Zn", 0.1768, 0.7262, 0.211], ["Al", 0.7809, 0.9067, 0.0562], ["Al", 0.1804, 0.8353, 0.5849], ["O", 0.2475, 0.468, 0.0543], ["Zn", 0.8657, 0.4227, 0.2194], ["O", 0.8907, 0.0005, 0.0444], ["Zn", 0.0118, 0.0007, 0.1468], ["Zn", 0.1326, 0.221, 0.496], ["Al", 0.2362, 0.5895, 0.9725], ["O", 0.3223, 0.7997, 0.5573], ["Al", 0.3556, 0.9891, 0.854], ["O", 0.823, 0.2936, 0.2957], ["O", 0.6989, 0.4455, 0.4491], ["O", 0.8894, 0.019, 0.7916], ["Zn", 0.9138, 0.1603, 0.5949], ["O", 0.5128, 0.4624, 0.0444], ["O", 0.7983, 0.4564, 0.6654], ["O", 0.4272, 0.9421, 0.7344], ["O", 0.6539, 0.9769, 0.0412], ["O", 0.3202, 0.5196, 0.409], ["Zn", 0.5371, 0.3473, 0.6533], ["Zn", 0.5256, 0.3799, 0.9117], ["Al", 0.389, 0.6162, 0.3255], ["Al", 0.9119, 0.4817, 0.7564], ["O", 0.8034, 0.8266, 0.932], ["O", 0.7827, 0.8275, 0.6521], ["Zn", 0.1803, 0.4617, 0.3532], ["Al", 0.3333, 0.4227, 0.5212], ["O", 0.1808, 0.707, 0.0453], ["O", 0.614, 0.22, 0.3895], ["O", 0.844, 0.6123, 0.0113], ["O", 0.37, 0.9002, 0.135], ["O", 0.1778, 0.3769, 0.4972], ["Zn", 0.0182, 0.4062, 0.5289], ["Al", 0.4011, 0.1757, 0.5567], ["O", 0.9757, 0.7784, 0.3696], ["O", 0.7885, 0.0575, 0.581], ["O", 0.044, 0.7991, 0.8774], ["O", 0.7427, 0.4236, 0.0909], ["Zn", 0.503, 0.9282, 0.0565], ["Al", 0.6941, 0.7743, 0.5525], ["Al", 0.7905, 0.964, 0.6964], ["Zn", 0.5575, 0.0208, 0.6796], ["O", 0.7288, 0.2007, 0.8767], ["O", 0.5143, 0.0795, 0.5403], ["O", 0.4049, 0.2802, 0.9225], ["Zn", 0.9718, 0.6228, 0.35], ["Zn", 0.8377, 0.8581, 0.3265], ["O", 0.317, 0.7415, 0.3015], ["O", 0.0383, 0.432, 0.6994], ["Al", 0.8297, 0.6902, 0.8837], ["O", 0.9899, 0.1973, 0.9138], ["Zn", 0.9287, 0.1701, 0.3296], ["O", 0.8791, 0.2476, 0.7294], ["O", 0.3747, 0.6269, 0.9474], ["Zn", 0.6205, 0.7322, 0.3016], ["Zn", 0.6723, 0.1561, 0.5231], ["O", 0.384, 0.2865, 0.4623], ["O", 0.9283, 0.5291, 0.4796], ["O", 0.132, 0.8941, 0.2315], ["O", 0.7278, 0.7832, 0.4112], ["Zn", 0.6654, 0.5556, 0.7356], ["O", 0.6177, 0.4105, 0.7911], ["Al", 0.4031, 0.7487, 0.8753], ["O", 0.1693, 0.57, 0.8426], ["Zn", 0.9668, 0.9361, 0.9091], ["Al", 0.743, 0.3141, 0.7629], ["O", 0.8432, 0.4135, 0.867], ["O", 0.9378, 0.9973, 0.3209], ["Al", 0.0491, 0.9001, 0.3529], ["Zn", 0.2938, 0.6477, 0.6379], ["O", 0.56, 0.8441, 0.5683], ["O", 0.3632, 0.975, 0.3703], ["O", 0.2708, 0.1023, 0.8048], ["O", 0.4508, 0.053, 0.9498], ["O", 0.6634, 0.9756, 0.7842], ["O", 0.2048, 0.3259, 0.8002], ["O", 0.119, 0.9559, 0.0134], ["O", 0.8553, 0.5794, 0.2436], ["O", 0.3992, 0.3067, 0.1781], ["Al", 0.1897, 0.064, 0.6836], ["Al", 0.379, 0.4396, 0.1195], ["O", 0.1773, 0.1339, 0.3638], ["Al", 0.1679, 0.2029, 0.2332], ["Al", 0.1804, 0.4596, 0.7465], ["Al", 0.4347, 0.8252, 0.6439], ["O", 0.68, 0.6191, 0.5674], ["Zn", 0.3788, 0.1923, 0.0562], ["O", 0.7919, 0.8075, 0.1674]]}, "structure_after_r2scan": {"lattice_angstrom": [[12.046, 0.162, 0.146], [0.162, 11.787, -0.076], [0.146, -0.076, 12.045]], "sites_fractional": [["O", 0.5198, 0.789, 0.9568], ["O", 0.3003, 0.855, 0.8966], ["Zn", 0.4941, 0.6491, 0.0614], ["O", 0.4796, 0.4637, 0.5542], ["O", 0.0839, 0.1591, 0.6519], ["Zn", 0.6488, 0.83, 0.8613], ["O", 0.5216, 0.6286, 0.387], ["Al", 0.1635, 0.8304, 0.9603], ["Al", 0.6237, 0.4737, 0.1462], ["O", 0.1663, 0.9249, 0.6939], ["O", 0.1097, 0.5829, 0.2605], ["Al", 0.7895, 0.6621, 0.144], ["Al", 0.8606, 0.1573, 0.8452], ["Zn", 0.9937, 0.2371, 0.0593], ["O", 0.6924, 0.6711, 0.8353], ["O", 0.642, 0.6285, 0.1558], ["Zn", 0.0496, 0.263, 0.7792], ["Zn", 0.5185, 0.946, 0.4333], ["O", 0.1497, 0.3461, 0.2479], ["Al", 0.5789, 0.5347, 0.479], ["O", 0.9208, 0.627, 0.7901], ["O", 0.4068, 0.2458, 0.6844], ["Zn", 0.2363, 0.9807, 0.1269], ["O", 0.2844, 0.4832, 0.6508], ["Al", 0.7924, 0.5136, 0.5312], ["O", 0.4114, 0.5685, 0.1903], ["O", 0.4289, 0.7054, 0.7349], ["O", 0.1395, 0.697, 0.6261], ["O", 0.6644, 0.2601, 0.6435], ["Al", 0.3908, 0.866, 0.2741], ["O", 0.0292, 0.1621, 0.1904], ["O", 0.5345, 0.8633, 0.2947], ["O", 0.1439, 0.9181, 0.4669], ["Al", 0.8536, 0.4597, 0.002], ["O", 0.595, 0.4031, 0.2677], ["O", 0.2801, 0.0895, 0.5612], ["Al", 0.2428, 0.0223, 0.4326], ["Zn", 0.4757, 0.2863, 0.3183], ["Al", 0.6939, 0.3305, 0.3472], ["Zn", 0.0655, 0.6955, 0.7656], ["O", 0.9695, 0.2513, 0.4745], ["Zn", 0.1103, 0.4611, 0.1406], ["O", 0.9716, 0.4057, 0.0763], ["Zn", 0.6231, 0.0859, 0.916], ["Al", 0.3229, 0.2445, 0.8075], ["O", 0.2557, 0.1393, 0.1367], ["Zn", 0.1798, 0.7265, 0.2112], ["Al", 0.7787, 0.9103, 0.0585], ["Al", 0.1821, 0.8311, 0.5845], ["O", 0.2528, 0.4683, 0.057], ["Zn", 0.8689, 0.4221, 0.2186], ["O", 0.8901, 0.0006, 0.0492], ["Zn", 0.0119, 0.9955, 0.1479], ["Zn", 0.1306, 0.2218, 0.4999], ["Al", 0.2401, 0.5881, 0.9722], ["O", 0.325, 0.7925, 0.559], ["Al", 0.3563, 0.9891, 0.8546], ["O", 0.8258, 0.2936, 0.2953], ["O", 0.698, 0.4428, 0.4494], ["O", 0.8833, 0.0183, 0.7925], ["Zn", 0.9129, 0.1607, 0.594], ["O", 0.5191, 0.4607, 0.0452], ["O", 0.798, 0.4586, 0.6654], ["O", 0.4282, 0.9388, 0.7348], ["O", 0.6514, 0.982, 0.039], ["O", 0.3201, 0.5185, 0.4067], ["Zn", 0.5321, 0.3497, 0.6531], ["Zn", 0.5233, 0.3821, 0.9081], ["Al", 0.3898, 0.6166, 0.327], ["Al", 0.9089, 0.4851, 0.7551], ["O", 0.8025, 0.8288, 0.9334], ["O", 0.7821, 0.8259, 0.6479], ["Zn", 0.1816, 0.4635, 0.3516], ["Al", 0.3313, 0.4215, 0.5183], ["O", 0.1839, 0.7092, 0.0454], ["O", 0.6175, 0.2148, 0.3854], ["O", 0.8443, 0.612, 0.0126], ["O", 0.3729, 0.8979, 0.136], ["O", 0.1773, 0.3784, 0.4955], ["Zn", 0.0194, 0.4113, 0.5297], ["Al", 0.4012, 0.1736, 0.5552], ["O", 0.9742, 0.7807, 0.3735], ["O", 0.7907, 0.0568, 0.5805], ["O", 0.0494, 0.8047, 0.8798], ["O", 0.7493, 0.4201, 0.0933], ["Zn", 0.5032, 0.9312, 0.0563], ["Al", 0.6943, 0.7747, 0.5503], ["Al", 0.7898, 0.9637, 0.6953], ["Zn", 0.5583, 0.0094, 0.6726], ["O", 0.7207, 0.2068, 0.8718], ["O", 0.5173, 0.0777, 0.5381], ["O", 0.4026, 0.284, 0.9201], ["Zn", 0.9699, 0.6234, 0.3488], ["Zn", 0.8372, 0.8603, 0.3272], ["O", 0.3167, 0.7439, 0.3033], ["O", 0.0376, 0.433, 0.7008], ["Al", 0.8261, 0.6885, 0.8869], ["O", 0.9807, 0.1968, 0.9127], ["Zn", 0.9302, 0.1707, 0.3328], ["O", 0.8761, 0.2488, 0.7285], ["O", 0.3786, 0.6217, 0.9457], ["Zn", 0.622, 0.7275, 0.3024], ["Zn", 0.6735, 0.1554, 0.5209], ["O", 0.3854, 0.2837, 0.4605], ["O", 0.9244, 0.5305, 0.4782], ["O", 0.1312, 0.894, 0.2342], ["O", 0.7262, 0.7837, 0.4092], ["Zn", 0.6584, 0.5631, 0.7327], ["O", 0.6127, 0.4168, 0.7865], ["Al", 0.4071, 0.7449, 0.8753], ["O", 0.1715, 0.5704, 0.8454], ["Zn", 0.9602, 0.9364, 0.9097], ["Al", 0.7395, 0.32, 0.7559], ["O", 0.8409, 0.4183, 0.8654], ["O", 0.9365, 0.9994, 0.3259], ["Al", 0.0487, 0.9011, 0.3572], ["Zn", 0.2973, 0.6429, 0.6428], ["O", 0.5596, 0.8447, 0.5687], ["O", 0.3643, 0.977, 0.3705], ["O", 0.271, 0.1025, 0.8044], ["O", 0.4488, 0.0544, 0.9487], ["O", 0.6608, 0.9765, 0.7822], ["O", 0.1999, 0.3246, 0.8037], ["O", 0.1231, 0.9607, 0.019], ["O", 0.8541, 0.5816, 0.245], ["O", 0.4056, 0.3066, 0.1768], ["Al", 0.1918, 0.064, 0.6846], ["Al", 0.3842, 0.4409, 0.1193], ["O", 0.1732, 0.1317, 0.3656], ["Al", 0.1651, 0.201, 0.2359], ["Al", 0.1772, 0.4586, 0.7475], ["Al", 0.4346, 0.8201, 0.6438], ["O", 0.6754, 0.6194, 0.5667], ["Zn", 0.3785, 0.1941, 0.0547], ["O", 0.7903, 0.8107, 0.1686]]}, "run_times": ["r²SCAN and HSE06 on the channel in our DFT code, 2 runs (3 to 12 atoms): 8 to 30 s each on 16 vCPUs (AMD EPYC, Intel Xeon).", "melt, quench and vibrations of the glass with PET-MAD, 6 runs (135 atoms): 1,698 to 4,208 s each on 4 vCPUs (AMD EPYC, Intel Xeon).", "r²SCAN relaxation of the glass in our DFT code, 6 runs (135 atoms): 118 to 865 s each on 16 vCPUs (AMD EPYC, Intel Xeon).", "levels of the glass in our DFT code, once with HSE06 and twice with dielectric-dependent PBE0, 6 runs (135 atoms): 339 to 530 s each on 16 vCPUs (AMD EPYC).", "melt and quench of the film with PET-MAD, 16 runs (156 atoms): 2,722 to 3,542 s each on 4 vCPUs (AMD EPYC).", "relaxation of the sheet on the film with PET-MAD and D3, 16 runs (192 atoms): 444 to 958 s each on 4 vCPUs (AMD EPYC).", "r²SCAN+rVV10 relaxation of the stack in our DFT code, 16 runs (192 atoms): 67 to 152 s each on 16 vCPUs (AMD EPYC, Intel Xeon)."]}